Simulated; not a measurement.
{"material": "amorphous Ni₄₈B₂₉P₂₃", "nominal_atomic_percent": {"B": 29.0, "Ni": 48.0, "P": 23.0}, "how_its_cells_were_made": "The learned potential PET-MAD-S 1.6 cooled 6 melts of about 100 atoms (starting temperature 1900 to 2100 K) at 54 to 58 K/ps, with its pressure corrected to DFT's, to 45% of their starting temperature, and then to 300 K in a few ps. VASP, in r²SCAN at one k-point, without spin, then relaxed each glass's atoms and volume at 0 K. So fast a quench leaves more disorder than a real glass has, and the composition may really crystallise or unmix.", "cell": "Number 1 of 6. One cell's values scatter about the glass's.", "atoms_in_the_cell": {"B": 29, "Ni": 48, "P": 23}, "structure": {"method": "A learned potential's quench, relaxed in r²SCAN by VASP.", "cubic_cell_side_angstrom": 10.152, "positions_angstrom": {"B": [[2.84, 4.2, 5.07], [0.31, 3.09, 7.94], [3.36, 8.07, 7.37], [0.61, 8.66, 4.04], [8.53, 0.0, 5.34], [7.04, 8.58, 0.32], [6.42, 2.56, 3.78], [7.81, 4.82, 8.47], [7.28, 7.67, 7.02], [1.81, 9.33, 5.03], [8.07, 1.33, 6.32], [4.04, 5.38, 5.4], [9.56, 4.48, 8.64], [10.14, 4.72, 0.14], [2.42, 6.31, 3.1], [0.03, 8.26, 6.99], [3.8, 6.66, 6.49], [6.96, 5.99, 7.32], [2.06, 2.85, 7.73], [10.01, 9.2, 5.44], [1.88, 7.53, 4.33], [7.73, 0.99, 7.99], [2.71, 7.93, 5.79], [9.74, 6.12, 1.12], [7.76, 6.33, 4.24], [6.86, 4.26, 7.12], [2.26, 4.65, 2.51], [4.93, 1.74, 3.46], [7.97, 6.49, 5.93]], "Ni": [[6.83, 9.66, 6.89], [2.69, 4.83, 7.01], [9.35, 10.03, 7.17], [8.5, 4.44, 1.35], [8.86, 9.38, 0.88], [5.06, 5.15, 7.19], [1.13, 5.07, 4.11], [6.31, 1.43, 2.03], [0.54, 7.0, 2.78], [3.79, 1.43, 1.69], [2.58, 7.85, 1.77], [5.56, 7.93, 1.77], [1.75, 9.41, 7.15], [7.32, 1.07, 10.01], [5.34, 7.62, 7.68], [1.13, 1.25, 8.76], [5.9, 6.63, 5.38], [3.94, 7.14, 4.16], [3.5, 6.39, 8.8], [3.77, 9.79, 5.93], [4.04, 5.81, 1.98], [1.48, 7.02, 7.4], [4.8, 3.53, 4.47], [1.68, 5.64, 0.7], [4.57, 9.95, 3.4], [9.05, 9.68, 3.42], [7.07, 6.87, 9.2], [1.03, 3.42, 5.97], [0.19, 8.69, 8.99], [9.07, 6.69, 7.84], [7.73, 8.3, 5.06], [3.75, 9.25, 8.97], [3.26, 2.35, 5.98], [10.03, 7.1, 5.35], [9.02, 4.83, 5.44], [8.39, 2.98, 7.66], [1.98, 9.81, 0.47], [6.1, 4.15, 2.38], [4.7, 4.19, 0.14], [1.37, 0.9, 2.56], [9.64, 2.7, 9.89], [3.3, 2.26, 9.5], [8.24, 3.45, 3.51], [0.68, 3.46, 1.84], [5.37, 1.19, 8.27], [2.32, 2.9, 3.71], [6.83, 0.52, 4.39], [7.08, 2.95, 5.57]], "P": [[8.92, 7.44, 10.1], [9.29, 0.51, 9.25], [2.0, 7.69, 9.72], [2.8, 0.81, 4.3], [3.11, 0.98, 7.68], [0.56, 9.05, 2.01], [3.95, 3.59, 2.37], [5.99, 6.24, 3.2], [9.12, 5.55, 3.13], [5.58, 8.89, 5.11], [5.17, 6.44, 0.06], [1.59, 1.9, 0.66], [5.36, 2.1, 0.11], [6.82, 4.8, 0.03], [5.31, 3.01, 6.85], [8.27, 2.31, 1.53], [9.33, 2.58, 5.29], [9.62, 1.7, 3.15], [7.1, 9.47, 2.22], [6.02, 9.32, 8.94], [4.01, 9.39, 1.2], [2.71, 4.37, 9.21], [0.41, 5.18, 7.03]]}}, "density": {"method": "The volume that VASP's r²SCAN gave after the learned potential's quench.", "known_error": "Against 31 measured amorphous metals it was 3% high on average, and its root-mean-square error in a change was 9%.", "g_per_cm3": 6.1}, "resistivity": {"method": "Calculated by the Kubo–Greenwood formula, in r²SCAN without spin, by our plane-wave PAW DFT code, at 500 eV on a shifted 3×3×3 mesh. The formula's delta function is broadened to a half-width of 0.1 eV at 1/e of its height. The conductivity is averaged over the axes. The structure is VASP's relaxed one, with no thermal motion, so the temperature enters only by the Fermi function. Spin–orbit coupling, localisation beyond the cell, and a real sample's impurities, voids and surfaces are left out.", "known_error": "Our check covered only alloys that are at least half metal, which this isn't. One paper's six films of Ta, W or Mo, with over half Si and N, came out at 0.4 to 1.1 of their measured values.", "cautions": ["Some of these results are doubtful; see the notes after them."], "at_300_k_microohm_cm": 208.0, "at_other_broadenings_microohm_cm": {"0.05 eV": 259.0, "0.2 eV": 189.0, "0.4 eV": 187.0}, "notes_on_the_results": {"cautions": ["Halving or doubling the broadening changes it by over a fifth, so it isn't converged."]}}, "density_of_states": {"method": "Our sums over the same levels, in r²SCAN without spin, by our plane-wave PAW DFT code, each broadened by exp(−x²/s²) with s = 0.15 eV, and counting both spins.", "known_error": "It wasn't checked against measurements. A measured Sommerfeld coefficient is larger than the bare one, by the electrons' coupling to vibrations and spins.", "at_the_fermi_level_per_ev_and_atom": 0.38}, "run_times": ["r²SCAN ground state and Kubo–Greenwood sums in our DFT code (100 atoms): 123 s on 16 vCPUs (AMD EPYC)."]}